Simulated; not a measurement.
{"formula": "Na3PaU2Se6", "space_group": "C2/m", "property": "magnetic ground state among collinear orders", "method": {"name": "r²SCAN+rVV10", "program": "dft", "known_error": "On compounds of Ce, Yb and the actinides in our tests, it told rightly whether a magnet has a net moment or is an antiferromagnet in 29 of 41, and gave moments to 30 of 43 that have no magnetic order. Its competing phases and elements may have used any of our builds. Put on one zero, their energies agreed within 0.13 meV per atom in nine of ten, but about one magnetic run in fifty ended in another state."}, "notes": ["The moments are spins alone, and a site's is that within a sphere whose radius is about 0.4 of its atom's shortest bond.", "A label such as Se1 counts that element's sites, in the structure's order.", "The values with spin–orbit coupling rest on a further run, with no atom moved and the spins started along c. All the others leave it out. A small change in an actinide's spin doesn't show that the coupling matters little.", "Few compounds of Pa have been made, so a missing competing phase is likelier than usual.", "A partly filled 5f shell has several states in r²SCAN, and a calculation can end in one that is up to 0.1 eV per atom above the lowest, with another gap and another ranking of the magnetic orders.", "The moments on protactinium and uranium are the spins alone, without the orbital moment, which opposes the spin and is usually as large or larger. The real moments on protactinium and uranium, and their order, may be quite different, or they may vanish.", "r²SCAN puts the filled 5f levels of protactinium and uranium too high and the empty ones too low, which can close a gap.", "r²SCAN+rVV10 can give a metal moments that are too large, or that the real one lacks, and can choose the wrong order."], "caution": "Some of these results are doubtful; see the notes after them.", "values": {"magnetic_order": "antiferromagnetic", "kind_of_order_is_decided_in_this_method": true, "net_moment_μB_per_formula_unit": 0.0, "site_moments_μB": {"Pa": [1.25, -1.25], "U": [2.63, -2.63], "Se1": [0.03, -0.03], "Se2": [0.03, -0.03]}, "with_spin_orbit": {"sizes_of_spin_moments_μB": {"Pa": 1.12, "U": 2.49}}, "without_it_on_the_same_k_points": {"sizes_of_spin_moments_μB": {"Pa": 1.23, "U": 2.62}}, "list_of_orders": [{"order": "the ground state's order (spins opposed in none of the Pa–U pairs at 4.13 Å and all of the Pa–Pa pairs at 7.42 Å)", "energy_meV_per_magnetic_atom": -4.8}, {"order": "parallel spins", "energy_meV_per_magnetic_atom": 0}, {"order": "spins opposed in 1/3 of the Pa–U pairs at 4.13 Å and half of the Pa–Pa pairs at 7.42 Å", "energy_meV_per_magnetic_atom": 31}, {"order": "spins opposed in all of the Pa–U pairs at 4.13 Å and all of the Pa–Pa pairs at 7.42 Å (0.5 μB on Pa)", "energy_meV_per_magnetic_atom": 105}]}, "structure": {"cell": {"a": 7.149, "b": 12.376, "c": 7.42, "beta": 108.72}, "sites": [["Na", "2a", 0, 0, 0], ["Na", "4g", 0, 0.3322, 0], ["Pa", "2d", 0, 0.5, 0.5], ["U", "4h", 0, 0.1667, 0.5], ["Se", "4i", 0.252, 0, 0.7424], ["Se", "8j", 0.2454, 0.3355, 0.7428]], "relaxed_in": "r²SCAN+rVV10", "starting_structure": "a calculated one from the Alexandria database"}, "ground_state": {"method": "r²SCAN+rVV10", "program": "dft", "energy_above_hull_meV_per_atom": 8}, "notes_on_the_results": {"notes": ["By their coarse meshes of k-points, the list's energies can be several meV off.", "Spins are parallel out to 7.15 Å, and opposed in all of the Pa–Pa pairs at 7.42 Å and in all of the Pa–U pairs at 7.42 Å. The spins form alternating (001) layers, 7.0 Å apart.", "This is the lowest state found from 16 collinear starts. The list's distances and energies, per Pa or U atom, are from rougher runs with fewer k-points, on the structure relaxed from parallel spins. With the full k-points, and relaxed only where that promised a gain, this state lies 5.0 meV per Pa or U atom below parallel spins. Relaxing this order promised next to no gain, so its structure is the one to which the parallel start relaxed. The list leaves out further states, from +52 up."]}}